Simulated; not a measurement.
{"formula": "PaNCl", "space_group": "Pmmn", "property": "relaxed structure and formation energy", "method": {"name": "r²SCAN+rVV10", "program": "dft", "known_error": "On compounds of Pa to Cm in our tests, with or without rVV10, it missed over 50 measured formation enthalpies by 0.07 to 0.08 eV per atom and 147 volumes by 2.2% on average. Its competing phases and elements may have used any of our builds. Put on one zero, their energies agreed within 0.13 meV per atom in nine of ten, but about one magnetic run in fifty ended in another state."}, "notes": ["The values with spin–orbit coupling rest on a further run, with no atom moved and the spins started along c. All the others leave it out. With Pa to Cm we haven't tested the coupling's effect on the formation energy against measurement, and it can differ much between functionals and between programs.", "The hull is built from a list of measured and predicted phases of these elements, in the same method. Most of those were relaxed by a learned potential and then loosely by DFT, which in a few left the potential's cell as it was.", "In our tests the cohesive energies of Th to Cm missed by up to 1 eV per atom.", "The formation energy is relative to tetragonal Pa, N₂ molecules and Cl₂ molecules.", "Few compounds of Pa have been made, so a missing competing phase is likelier than usual.", "A partly filled 5f shell has several states in r²SCAN, and a calculation can end in one that is up to 0.1 eV per atom above the lowest, with another gap and another ranking of the magnetic orders.", "The moments on protactinium are the spins alone, without the orbital moment, which opposes the spin and is usually as large or larger. The real moments on protactinium, and their order, may be quite different, or they may vanish.", "Protactinium has no stable isotope, so this crystal is radioactive.", "Its two gaps alone don't show whether spin–orbit coupling has inverted the bands.", "r²SCAN+rVV10 can choose the wrong magnetic order, or give one to a crystal that really has none."], "caution": "Some of these results are doubtful; see the notes after them.", "structure": {"origin_choice": 2, "cell": {"a": 3.973, "b": 4.005, "c": 8.515}, "sites": [["Pa", "2a", 0.25, 0.25, 0.1339], ["N", "2b", 0.25, 0.75, 0.0105], ["Cl", "2b", 0.25, 0.75, 0.633]], "relaxed_in": "r²SCAN+rVV10", "before_relaxation": {"source": "a calculated one, made by putting other elements into a structure from the Materials Project or the Crystallography Open Database and relaxing it with the learned potential PET-OMat", "space_group": "Pmmn", "origin_choice": 2, "cell": {"a": 3.92, "b": 4.168, "c": 8.908}, "sites": [["Pa", "2a", 0.25, 0.25, 0.1227], ["N", "2b", 0.25, 0.75, 0.0209], ["Cl", "2b", 0.25, 0.75, 0.6527]]}}, "values": {"formation_energy_eV_per_atom": -2.059, "energy_above_hull_meV_per_atom": 146, "cohesive_energy_eV_per_atom": 6.38, "band_gap_eV": 0.23, "gap_is_direct": false, "least_direct_gap_eV": 0.28, "density_g_per_cm3": 6.88, "volume_Å3_per_atom": 22.58, "magnetic_order": "ferromagnetic", "kind_of_order_is_decided_in_this_method": false, "net_moment_μB_per_formula_unit": 1.0, "formation_energy_with_spin_orbit_eV_per_atom": -2.065, "band_gap_with_spin_orbit_eV": 0.17, "dimensions_of_bonding": 2, "is_polar": false, "nearest_neighbours_Å": {"Pa–N": 2.26, "Pa–Cl": 2.81}, "neighbours": {"Pa": "4 N (2 at 2.26 and 2 at 2.34 Å) and 2 Cl at 2.81 Å", "N": "4 Pa (2 at 2.26 and 2 at 2.34 Å)", "Cl": "2 Pa at 2.81 Å (90° apart)"}, "shortest_distances_of_other_pairs_Å": {"Pa–Pa": 3.63}, "lowest_mixture_of_other_formulas": [{"formula": "PaCl4", "space_group": "I4_1/amd", "share_of_atoms": 0.417, "formation_energy_eV_per_atom": -2.295, "structure_is_from": "the Materials Project"}, {"formula": "Pa16N25", "space_group": "R3", "share_of_atoms": 0.38, "formation_energy_eV_per_atom": -2.004, "structure_is_by_analogy": true}, {"formula": "PaN", "space_group": "Fm-3m", "share_of_atoms": 0.204, "formation_energy_eV_per_atom": -1.849, "structure_is_from": "the Materials Project"}], "energy_above_that_mixture_meV_per_atom": 35}, "notes_on_the_results": {"notes": ["DFT reaches this structure both by itself and after a learned potential has taken the relaxation's first steps. No distortion of lower symmetry was looked for, except any that an order of spins or orbitals brings, so the crystal may be unstable against one.", "Through its 4 N and 2 Cl, Pa shares edges with 6 Pa, and corners with 2 Pa (Pa–N–Pa 125°).", "The strongest bonds, judged by their lengths, form layers, and the shortest contact between those is Cl–Cl at 3.62 Å.", "The crystal lies 146 meV per atom above another structure of this formula, one from OQMD in space group R-3m. That structure has a formation energy of −2.205 eV per atom and 20.3 Å³ per atom, and is listed with 6 atoms in its primitive cell. On its own mesh of k-points, that structure's gap is 0.5 eV in r²SCAN+rVV10 (a full calculation, which looks between those k-points, may find it up to 1 eV narrower, or closed).", "The magnetic order is undecided, since the lowest states are too close to rank with confidence.", "The band gap is indirect, from a point near k = (0.32, 0.38, 0.46) to the zone-boundary point k = (0.5, 0.5, 0). Both edges of the gap belong to the majority spin. The least direct gap within one spin lies at a point near k = (0.38, 0.4, 0). r²SCAN puts the filled 5f levels of protactinium too high and the empty ones too low, so the real gap may be much wider than r²SCAN's, as it was by 1.5 to 2 eV in our tests of three dioxides. Here k is in the reciprocal axes of the conventional cell."]}, "run_times": {"relaxation_and_ground_state": ["r²SCAN+rVV10 single point, 10 runs: from 4 s (6 atoms, 144 k-points, light settings) to 17 s (6 atoms, 384 k-points, spin-polarised) on 4 vCPUs (AMD EPYC), summing to 96 s.", "r²SCAN+rVV10 single point, 4 runs (spin-polarised, light settings): from 4 s (12 atoms, 72 k-points) to 6 s (24 atoms, 32 k-points) on 16 vCPUs (AMD EPYC), summing to 19 s.", "r²SCAN+rVV10 relaxation, 5 runs (spin-polarised): from 6 s (6 atoms, 320 k-points, 2 steps) to 26 s (6 atoms, 294 k-points, 8 steps) on 16 vCPUs, summing to 58 s.", "r²SCAN+rVV10 relaxation (6 atoms, 64 k-points, spin-polarised, 6 steps): 14 s on 4 vCPUs (AMD EPYC).", "r²SCAN+rVV10 single point with band energies, 2 runs (6 atoms, 320 k-points, spin-polarised): 6 s (bands at 35 k-points) and 9 s (bands at 161 k-points) on 16 vCPUs.", "r²SCAN+rVV10 single point with band energies, 2 runs (6 atoms, spin-polarised): 10 s (100 k-points, bands at 21 k-points) and 15 s (320 k-points, bands at 10 k-points) on 4 vCPUs (AMD EPYC).", "r²SCAN+rVV10+SOC single point with band energies, 2 runs (6 atoms, 100 k-points): 7 s (with a search for the band edges over many further k-points) and 18 s (bands at 21 k-points) on 16 vCPUs.", "Together these used 40 vCPU-minutes."]}}